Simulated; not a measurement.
{"material": "amorphous SiO₂/largely crystalline HfO₂ with an oxide layer of 75% P and 25% La", "family": "dipole layers between amorphous silica and largely crystalline hafnia", "design": {"dopant": "La", "codopant": "P", "share": 75}, "added_cations_1e14_per_cm2": {"La": 1.81, "P": 5.44}, "method": "Learned potentials made this structure. NEP89 quenched the two films, and PET-MAD relaxed them, and then, with every mass set to 25 u, melted the middle of the stack at 5000 K, held it at 3200 K for 4.5 ps, cooled it to 1400 K in 9 ps and then to 100 K, and relaxed it. r²SCAN at 500 eV (PAW, Γ point, dipole correction) then relaxed it for up to 12 steps, towards 0.12 eV/Å. Atoms tagged 0 stayed where the potentials put them, and those tagged 2 moved as one body. The undoped stacks' and crystalline oxides' values were calculated beforehand in the DFT code, with the same PAW files. A threshold shift is the vacuum step of a blank, which is the same stack with a layer of HfO₂, less this stack's. In trials with P alone, no chain of bonds joined the silica to the hafnia in 3 of 16 cells. The shift of such a cell is that of two separate faces with the oxide between them, and not of a bonded gate stack.", "check_against_measurements": "This method missed its check: for six elements, differences between mean shifts were 0.32 V off, where 0.25 was allowed and predicting no change gives 0.44. That supports a large change's direction, and not its size. The other quantities are unchecked. No measured shift was compared for P.", "limits": "There is no silicon channel, gate metal or fixed charge, and the layer was put at the interface by hand. The potentials have no explicit long-range electrostatics. PET-MAD's energies favour large dipoles more than r²SCAN's do, so it probably exaggerates differences between layers. The slab's free faces can set its gap. The melt's height is fixed by an assumed volume for each oxide, which the added thickness mostly repeats.", "note": "This is one small glass. Its step scatters from glass to glass by 0.6 to 1.2 V, depending on the layer, so only the mean of many is a prediction. A state's shares are as the DFT code divides it among the atoms, and another division would give other shares.", "zero_of_the_shifts": "The blank only adds HfO₂ to HfO₂, which should shift nothing, yet its vacuum step lies 0.26 ± 0.05 V from that of the stack with no layer, for an unknown cause. So the zero of these shifts is unsure by about that much, and those from the blank were mostly more negative than the measured ones.", "threshold_shift_of_all_cells_V": {"mean": -0.51, "standard_error": 0.103, "cells": 127, "mean_from_the_stack_with_no_layer": -0.246}, "r2SCAN": {"vacuum_step_hafnia_less_silica_eV": -0.88, "slab_gap_eV": 4.161, "highest_filled_state_shares": {"O": 0.96, "Si": 0.0, "Hf": 0.02, "P": 0.02, "La": 0.0}, "lowest_empty_state_shares": {"O": 0.45, "Si": 0.01, "Hf": 0.0, "P": 0.45, "La": 0.09}, "threshold_shift_V": -0.69, "largest_force_left_eV_per_angstrom": 3.508, "dopants": {"La": {"effective_coordination_number": 4.75, "oxygen_bond_angstrom": 2.375, "share_of_its_oxygens_on_Si": 0.4, "share_of_its_oxygens_on_Hf": 0.2}, "P": {"effective_coordination_number": 3.64, "oxygen_bond_angstrom": 1.529, "share_of_its_oxygens_on_Si": 0.1, "share_of_its_oxygens_on_Hf": 0.57}}, "Si_O_Si_bridges": 45, "oxygens_on_one_Si": 6, "O_O_bonds": 0}, "structure_from_the_learned_potentials": {"cell_angstrom": [10.5, 10.5, 30.0], "elements": "O Si Si O O Si Si O O Si O O O O O O Si Si O O O O O Si O O O O O Si O O Si Si Si O O O O O Si O Si O O Si O Si O O O O O O Si Si Si O Si O Si O O O O O Si Si Si O O O O O O O Hf O O Hf Hf O Hf O Hf O O Hf O O O Hf O O Hf O Hf O O Hf O O O O Hf O O O Hf Hf O O O Hf O Hf O Hf O O O Hf O Hf O Hf O O O Hf O O Hf O O Hf O Hf O O O Hf O O O O P O O La P O O O O O O O O O O O O P O P P P O La", "tags": "01110110100100100000110011110000010110001101001101000110001101001101100012212112121121211212222111121122221221122221211121122112121112212211212211111111111111111111111111", "positions_angstrom": [[3.617, 1.126, 7.3], [0.216, 0.671, 11.375], [7.978, 1.048, 11.865], [7.988, 0.844, 10.202], [2.63, 7.328, 5.474], [7.171, 6.638, 11.851], [3.024, 1.698, 11.426], [6.095, 4.151, 5.711], [0.191, 5.387, 10.66], [1.507, 3.139, 6.096], [9.418, 0.23, 5.927], [1.792, 8.031, 9.91], [2.141, 4.634, 5.857], [0.182, 6.115, 5.919], [6.096, 3.154, 10.139], [10.441, 2.784, 5.764], [6.279, 2.517, 5.901], [1.749, 6.162, 6.25], [7.219, 9.412, 6.779], [8.988, 1.961, 7.85], [4.112, 0.636, 11.919], [7.606, 2.608, 12.108], [2.459, 2.173, 5.2], [8.832, 9.543, 6.88], [7.018, 5.014, 12.08], [4.263, 8.944, 10.54], [7.535, 7.333, 13.244], [2.383, 9.155, 12.259], [9.32, 8.074, 6.484], [2.61, 7.685, 8.569], [4.846, 8.746, 6.24], [6.202, 2.205, 7.5], [6.778, 5.261, 6.701], [0.476, 5.68, 12.253], [9.443, 6.507, 6.855], [0.001, 1.313, 9.889], [8.411, 6.81, 10.79], [1.699, 2.822, 7.691], [9.465, 6.393, 8.487], [7.808, 2.2, 5.449], [1.25, 8.454, 11.379], [5.814, 6.938, 11.001], [3.26, 8.761, 6.017], [0.656, 7.284, 12.293], [5.09, 1.649, 5.184], [9.194, 1.832, 6.226], [2.94, 1.692, 9.811], [3.932, 9.518, 12.03], [9.324, 9.931, 8.379], [8.46, 4.284, 10.038], [3.969, 6.852, 8.883], [2.619, 8.9, 7.495], [6.53, 4.688, 8.201], [0.127, 9.575, 11.154], [7.295, 3.777, 11.071], [3.077, 2.262, 8.327], [6.088, 8.315, 7.147], [6.265, 6.781, 6.656], [9.263, 5.71, 9.956], [1.571, 1.266, 11.97], [3.602, 1.123, 5.669], [9.76, 4.764, 18.749], [8.343, 5.433, 6.356], [1.749, 6.509, 7.857], [9.53, 1.026, 12.381], [7.102, 0.046, 12.689], [5.746, 3.326, 8.578], [9.164, 0.899, 9.083], [5.019, 7.704, 9.87], [5.972, 8.356, 8.779], [3.092, 10.142, 5.167], [4.138, 3.494, 8.427], [4.037, 0.672, 18.622], [0.257, 7.883, 22.81], [0.306, 9.634, 24.765], [9.472, 5.968, 20.927], [1.671, 9.633, 23.29], [1.971, 4.336, 19.457], [6.53, 7.688, 18.929], [6.92, 2.626, 23.308], [0.009, 7.882, 20.756], [5.509, 0.881, 22.82], [7.92, 2.451, 19.402], [4.164, 2.759, 20.128], [9.512, 4.377, 24.4], [5.154, 6.209, 13.804], [8.364, 9.63, 24.83], [0.327, 4.33, 20.679], [6.984, 4.315, 19.318], [8.031, 4.376, 23.021], [4.174, 6.066, 21.025], [6.92, 6.127, 23.308], [3.107, 9.631, 24.824], [8.366, 6.13, 24.83], [1.671, 2.632, 23.287], [6.717, 9.46, 21.093], [5.299, 7.879, 20.709], [1.372, 7.874, 19.267], [9.882, 4.603, 16.178], [6.923, 9.628, 23.304], [1.428, 9.602, 21.183], [4.163, 9.785, 20.866], [5.55, 2.626, 24.78], [5.505, 4.376, 22.822], [1.67, 6.133, 23.29], [2.786, 7.883, 23.006], [9.04, 7.894, 19.38], [8.035, 7.878, 23.016], [9.51, 7.879, 24.4], [5.362, 4.41, 20.591], [3.921, 7.91, 19.286], [5.506, 7.872, 22.821], [8.365, 2.626, 24.833], [9.512, 0.879, 24.399], [5.551, 6.124, 24.78], [2.652, 9.528, 19.431], [0.255, 4.381, 22.808], [5.174, 1.02, 20.559], [9.452, 9.68, 21.042], [6.721, 6.217, 21.082], [0.307, 2.632, 24.765], [2.486, 2.477, 18.536], [6.556, 2.61, 21.177], [4.253, 4.38, 24.402], [5.55, 9.628, 24.771], [2.708, 6.282, 19.528], [1.427, 6.166, 21.194], [2.789, 0.88, 23.004], [9.409, 2.775, 20.697], [4.254, 7.879, 24.402], [2.71, 1.377, 16.731], [2.654, 5.995, 17.439], [0.111, 0.912, 20.695], [2.784, 4.385, 23.006], [0.306, 6.13, 24.766], [8.055, 9.688, 19.518], [0.26, 0.886, 22.808], [4.255, 0.879, 24.4], [4.873, 0.073, 16.168], [1.356, 2.58, 21.237], [8.037, 0.878, 23.013], [8.113, 6.06, 19.459], [3.108, 2.631, 24.817], [3.108, 6.133, 24.821], [3.323, 3.145, 12.094], [9.824, 5.167, 13.211], [2.454, 3.712, 13.374], [3.69, 4.185, 14.321], [1.947, 5.073, 12.685], [6.372, 9.352, 14.474], [3.676, 0.235, 17.044], [6.202, 4.098, 14.778], [8.605, 2.95, 17.546], [6.061, 7.783, 16.291], [4.741, 5.522, 16.152], [9.197, 0.793, 19.172], [7.952, 6.552, 17.329], [0.625, 2.96, 17.702], [6.662, 0.855, 19.246], [2.87, 9.463, 17.354], [1.516, 0.796, 19.261], [4.588, 5.275, 18.698], [4.737, 8.914, 13.223], [3.858, 5.077, 17.333], [3.565, 3.606, 17.196], [9.888, 3.813, 17.451], [7.047, 7.817, 17.405], [5.0, 5.006, 14.629], [7.785, 9.171, 17.45], [8.182, 5.401, 14.679]]}, "structure_after_r2SCAN": {"cell_angstrom": [10.5, 10.5, 30.0], "elements": "O Si Si O O Si Si O O Si O O O O O O Si Si O O O O O Si O O O O O Si O O Si Si Si O O O O O Si O Si O O Si O Si O O O O O O Si Si Si O Si O Si O O O O O Si Si Si O O O O O O O Hf O O Hf Hf O Hf O Hf O O Hf O O O Hf O O Hf O Hf O O Hf O O O O Hf O O O Hf Hf O O O Hf O Hf O Hf O O O Hf O Hf O Hf O O O Hf O O Hf O O Hf O Hf O O O Hf O O O O P O O La P O O O O O O O O O O O O P O P P P O La", "tags": "01110110100100100000110011110000010110001101001101000110001101001101100012212112121121211212222111121122221221122221211121122112121112212211212211111111111111111111111111", "positions_angstrom": [[3.617, 1.126, 7.3], [0.308, 0.751, 11.417], [8.076, 1.094, 11.968], [8.101, 0.862, 10.292], [2.63, 7.328, 5.474], [7.103, 6.595, 11.85], [3.127, 1.559, 11.306], [6.095, 4.151, 5.711], [0.149, 5.375, 10.582], [1.507, 3.139, 6.096], [9.418, 0.23, 5.927], [1.824, 8.085, 9.928], [2.141, 4.634, 5.857], [0.182, 6.115, 5.919], [6.084, 3.106, 10.143], [10.441, 2.784, 5.764], [6.279, 2.517, 5.901], [1.749, 6.162, 6.25], [7.219, 9.412, 6.779], [8.988, 1.961, 7.85], [4.223, 0.611, 11.942], [7.634, 2.643, 12.171], [2.459, 2.173, 5.2], [8.832, 9.543, 6.88], [6.889, 4.975, 12.058], [4.288, 8.951, 10.537], [7.408, 7.167, 13.309], [2.501, 9.198, 12.362], [9.32, 8.074, 6.484], [2.61, 7.685, 8.569], [4.846, 8.746, 6.24], [6.202, 2.205, 7.5], [6.778, 5.261, 6.701], [0.369, 5.686, 12.138], [9.443, 6.507, 6.855], [0.102, 1.27, 9.884], [8.384, 6.763, 10.831], [1.699, 2.822, 7.691], [9.465, 6.393, 8.487], [7.808, 2.2, 5.449], [1.392, 8.512, 11.422], [5.76, 6.857, 10.969], [3.26, 8.761, 6.017], [0.916, 7.177, 12.226], [5.09, 1.649, 5.184], [9.194, 1.832, 6.226], [2.989, 1.49, 9.737], [4.05, 9.465, 12.041], [9.324, 9.931, 8.379], [8.423, 4.257, 10.049], [3.969, 6.852, 8.883], [2.619, 8.9, 7.495], [6.53, 4.688, 8.201], [0.248, 9.631, 11.325], [7.271, 3.738, 11.076], [3.077, 2.262, 8.327], [6.088, 8.315, 7.147], [6.265, 6.781, 6.656], [9.195, 5.686, 9.909], [1.665, 1.505, 12.016], [3.602, 1.123, 5.669], [9.284, 4.03, 18.414], [8.343, 5.433, 6.356], [1.749, 6.509, 7.857], [9.636, 1.187, 12.392], [7.248, 0.111, 12.853], [5.746, 3.326, 8.578], [9.216, 0.898, 9.096], [5.019, 7.699, 9.844], [5.972, 8.356, 8.779], [3.092, 10.142, 5.167], [4.138, 3.494, 8.427], [3.54, -0.013, 18.355], [-0.206, 7.136, 22.469], [-0.158, 8.887, 24.424], [8.982, 5.219, 20.59], [1.208, 8.885, 22.949], [1.522, 3.61, 19.163], [6.031, 6.984, 18.471], [6.457, 1.879, 22.967], [-0.481, 7.16, 20.42], [5.046, 0.134, 22.479], [7.446, 1.724, 19.085], [3.719, 2.029, 19.859], [9.049, 3.63, 24.059], [4.118, 5.23, 13.435], [7.901, 8.883, 24.489], [-0.166, 3.593, 20.347], [6.512, 3.59, 18.964], [7.568, 3.628, 22.68], [3.688, 5.322, 20.744], [6.457, 5.38, 22.967], [2.644, 8.884, 24.483], [7.903, 5.383, 24.489], [1.208, 1.884, 22.946], [6.212, 8.732, 20.742], [4.814, 7.136, 20.398], [0.893, 7.134, 18.927], [9.566, 3.881, 15.899], [6.46, 8.881, 22.962], [0.941, 8.844, 20.832], [3.672, 9.024, 20.534], [5.087, 1.879, 24.439], [5.042, 3.628, 22.481], [1.207, 5.386, 22.948], [2.323, 7.136, 22.665], [8.548, 7.16, 19.024], [7.572, 7.131, 22.675], [9.047, 7.132, 24.059], [4.916, 3.681, 20.305], [3.446, 7.14, 18.98], [5.043, 7.124, 22.48], [7.902, 1.878, 24.492], [9.049, 0.132, 24.058], [5.088, 5.377, 24.44], [2.204, 8.77, 19.07], [-0.208, 3.634, 22.467], [4.748, 0.264, 20.273], [8.935, 8.933, 20.715], [6.242, 5.493, 20.707], [-0.156, 1.885, 24.424], [2.018, 1.709, 18.351], [6.125, 1.873, 20.828], [3.79, 3.633, 24.061], [5.087, 8.881, 24.43], [2.211, 5.568, 19.293], [0.924, 5.432, 20.869], [2.326, 0.133, 22.663], [8.949, 2.037, 20.367], [3.79, 7.132, 24.061], [2.234, 0.684, 16.464], [2.123, 5.227, 17.138], [-0.377, 0.128, 20.353], [2.322, 3.637, 22.665], [-0.157, 5.383, 24.425], [7.559, 8.953, 19.207], [-0.204, 0.139, 22.467], [3.792, 0.132, 24.059], [4.497, -0.48, 15.943], [0.929, 1.814, 20.771], [7.574, 0.131, 22.672], [7.646, 5.31, 19.146], [2.645, 1.884, 24.476], [2.645, 5.386, 24.48], [3.573, 3.142, 11.676], [9.789, 5.245, 13.181], [3.006, 3.919, 12.879], [3.25, 3.143, 14.155], [1.765, 4.628, 12.487], [6.44, 9.202, 14.602], [3.211, -0.429, 16.747], [6.012, 3.809, 14.514], [8.156, 2.214, 17.189], [5.732, 7.058, 15.778], [4.19, 4.916, 15.922], [8.702, 0.054, 18.841], [7.533, 5.856, 16.937], [0.16, 2.198, 17.468], [6.176, 0.128, 18.877], [2.564, 8.72, 17.036], [1.02, 0.002, 18.911], [4.125, 4.606, 18.424], [4.926, 8.778, 13.116], [3.316, 4.328, 17.164], [3.189, 2.864, 16.93], [9.447, 3.049, 17.165], [6.595, 7.109, 17.006], [4.658, 4.406, 14.577], [7.318, 8.478, 17.015], [8.176, 5.162, 14.634]]}, "run_times": ["melt and quench of 2 cells with the learned potential PET-MAD, 64 runs (170 atoms): 2,454 to 5,757 s each on 4 vCPUs (AMD EPYC, Intel Xeon).", "r²SCAN relaxation, 128 runs (170 atoms): 108 to 1,222 s each on 16 vCPUs (AMD EPYC, Intel Xeon).", "HSE06 single point, 4 runs (170 atoms): 408 to 921 s each on 16 vCPUs (AMD EPYC, Intel Xeon)."]}